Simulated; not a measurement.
{"property": "charge levels of a point defect", "host": "In₀.₅Ga₀.₅As, with In and Ga in alternate (001) planes (the real alloy is mostly random)", "formula": "InGaAs2", "space_group": "P-4m2", "defect": "Be on a site of Ga", "symbol": "Be_Ga", "method": "The defects' values and the gaps are calculated by DFT, and not measured. The main ones are the hybrid HSE06's, with r²SCAN's beside them where those were obtained. The program is the DFT code, a plane-wave PAW code, at 420 eV, with one mean-value k-point in each supercell. In every functional the cell is held at r²SCAN's lattice, and the host's sites and the distances between them are r²SCAN's. At each charge r²SCAN relaxed many starts in the small cell (sites, bonds made or broken, spins and random moves), and the best of those in the main cell. HSE06 then relaxed the best few at the charges that might be stable, with further starts where a carrier might settle on one atom. In the main cell the lowest states' energies add r²SCAN's change from that k-point to a 2×2×2 mesh. Charged cells have Kumagai and Oba's correction (Phys. Rev. B 89, 195205), by our own code, with the static permittivity. Band edges are the perfect crystal's in the same functional, a hybrid's from a coarse mesh plus r²SCAN's change to a fine one, and they aren't shifted to the measured gap. As a check of the size, r²SCAN's lowest structures were relaxed again in the large cell. There is no spin–orbit coupling, dispersion term or vibrational energy. Each run's spin is collinear and fixed. Open shells with no net spin were tried only on dangling bonds in a covalent crystal, or where some moments had turned over by themselves. Holes on separate anions were mostly tried only with parallel spins, so their net spin is undecided.", "known_error": "Against 60 measured levels of pairs, most of them in Si and none a deep one in an oxide, this method's HSE06 missed by 0.09 eV on average and by at most 0.42, so close levels or spins may be in the wrong order, and 14 of the 60 came out metastable or at or beyond a band's edge. Against 18 measured binding energies HSE06 missed by 0.21 eV on average and by at most 0.74, nearly always binding too strongly. Other functionals' values weren't checked against measurements. Levels in wide-gap oxides and nitrides are probably less sure, since they move with the share of exact exchange. The large cell moved about 95% of r²SCAN's levels and bindings by 0.09 eV or less, though it tends to move a layered host's further. Searching 61 defects again, with three times the random moves, found a lower state in HSE06 for 5 of them, by 0.2 to 0.5 eV, and at 7 of 183 stable charges.", "definitions": "Each charge has the lowest sites, shape and spin that were found for it, so a level may join states on unlike sites. Levels are thermodynamic. Stable charges, structures and unlabelled values are HSE06's. A level at or just beyond an edge is of a localised state, and may lie inside the real gap, above all where HSE06's is too narrow. Another functional's values are for the same charges, from its own valence band, and may lie outside its own gap. They're left out where no such state was obtained in it, or its lowest isn't counted. A state isn't counted if a carrier has over 30% of its weight spread on the far half of the atoms, so shallow, hydrogen-like levels are missing, and such a donor or acceptor shows as charged across the gap. Nor is one in which the host breaks down at an extreme charge, by joining its anions with more holes than the parts bring or by further atoms leaving their sites, though most that have a milder charge's shape do count, as do most pairs with v_O at +2. Such states weren't searched in full. A state's energy is its cell's less the perfect cell's, with its electrons exchanged at the valence band's top and no reservoir for its atoms. Its nearest atoms are in Å from its middle. An atom's moment is the spin in its share of the cell, which can be a neighbour's dangling bond's. A small v is a vacancy.", "notes_with_values_in_HSE06_unless_they_name_another_method": [], "band_gap_eV": {"HSE06": 0.63, "r2SCAN": 0.29}, "stable_charges_in_HSE06": [-1], "charge_transition_levels": [], "states": [{"method": "HSE06, with r²SCAN's change to the finer mesh in its energy", "charge": -1, "stable_for_fermi_levels_eV": [0.0, 0.63], "net_spin_μB": 0, "structure": "One Be lies on a 4-fold site of Ga, with 4 As at 2.32 Å.", "energy_eV": {"HSE06": 3691.709}, "of_which_Kumagai_Oba_correction_eV": 0.111, "nearest_atoms": ["Be 0.00 0.00 0.00", "As 0.00 -1.93 1.28", "As 1.94 0.01 -1.26", "As -1.94 0.01 -1.26", "As 0.00 1.94 1.27"]}], "search": {"charges_tried": [-3, -2, -1, 0, 1], "r2SCAN_relaxations_in_the_small_cell": 196, "r2SCAN_relaxations_in_the_main_cell": 9, "HSE06_relaxations": 1}, "host_crystal": {"lattice": "relaxed in r²SCAN", "primitive_cell_Å": ["4.1527 0.0000 0.0000", "0.0000 4.1527 0.0000", "0.0000 0.0000 5.9236"], "atoms_Å": ["In 0.0000 0.0000 0.0000", "Ga 2.0764 2.0764 2.9618", "As 0.0000 2.0764 1.5987", "As 2.0764 0.0000 4.3249"], "static_permittivity_in_r2SCAN_xx_yy_zz": [13.7, 13.7, 13.3], "supercells": {"small": {"atoms": 64, "nearest_image_Å": 11.7}, "main": {"atoms": 216, "nearest_image_Å": 17.6, "matrix": [[3, -3, 0], [3, 3, 0], [0, 0, 3]], "k_point": [0.23, -0.23, -0.25]}, "large": {"atoms": 408, "nearest_image_Å": 24.2}}}, "run_times": ["search of many r²SCAN relaxations, four at a time, in the small cell, 5 runs (64 atoms): 513 to 2,358 s each on 16 vCPUs (AMD EPYC).", "r²SCAN relaxation, in the main cell, 5 runs: 7 to 12 s each on one H100.", "r²SCAN relaxation, in the main cell, 5 runs: 235 to 565 s each on 16 vCPUs (AMD EPYC).", "HSE06 band edges, in the primitive cell (4 atoms): 13 s on 32 vCPUs (AMD EPYC).", "r²SCAN band edges, in the primitive cell, 2 runs (4 atoms): 5 to 14 s each on 32 vCPUs (AMD EPYC).", "HSE06 relaxation, in the main cell, 2 runs: 20 to 21 s each on one H100.", "r²SCAN single point, in the main cell on 2×2×2 k-points, 3 runs: 12 to 13 s each on one H100.", "r²SCAN single point, in the main cell: 6 s on one H100.", "r²SCAN relaxation, in the large cell, 2 runs: 15 to 17 s each on one H100."]}